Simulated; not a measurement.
{"formula": "Ca3Si2As4", "space_group": "P2_1/c", "property": "orbital make-up of the electronic states", "method": {"name": "r²SCAN, with Löwdin's projections of the states", "program": "our DFT code", "known_error": "In our tests on 61 crystals, our DFT code and VASP agreed within 0.05 eV on a centre and 1 point on a share nine times in ten, but another choice of orbitals often changes a share by 10 to 60% of itself, and typically moves a centre by 0.1 eV, or by 0.3 for an early metal's d and 0.7 for a metal's p."}, "notes": ["Our DFT code projects the states on free atoms' orbitals, made orthogonal by Löwdin's method, and our own script averages over energy, so counts and shares are approximate.", "A shell's centre is the mean energy of the middle 80% of its filled states, over all its element's atoms, and its marks are the means around their 10% and 90% points. Its count includes its share of the bonds, so a formally empty shell has one too.", "Energies are from the valence-band top, and states are counted down to −17 eV. A shell may have gaps between its marks, so its centre is a mean and needn't be a level. Weight in a distant band can pull a mark far out, and the centre too.", "The shares of the highest filled and the lowest empty state are means over any states that are degenerate with them. Those within 0.3 eV can differ, since a flatter band nearby can outweigh that state.", "The rest of the states lies in shells that aren't named, such as most elements' outer s, or in no orbital, as between the atoms. Most metals' empty p shells aren't projected on, so their neighbours' counts and shares take in part of that weight.", "The empty d shell of Ca is projected on for the shares, and not for the counts.", "The d shell of Ca is wide enough to take in part of the neighbours' states, so its weight in the filled states can be too high.", "The remaining notes are on the crystal's structure and ground state.", "The gap in r²SCAN is typically 20 to 30% too narrow, by our tests."], "caution": "The crystal's structure or ground state is in some doubt; see the notes after the results.", "values": {"filled_shells": {"Si 3p": {"electrons_per_atom": 2.5, "centre_eV": null, "lower_mark_eV": null, "upper_mark_eV": -1.8}, "As 4s": {"electrons_per_atom": 1.7, "centre_eV": -10.28, "lower_mark_eV": -12.1, "upper_mark_eV": -5.6}, "As 4p": {"electrons_per_atom": 4.4, "centre_eV": -2.11, "lower_mark_eV": -5.0, "upper_mark_eV": -0.7}}, "shares_within_0.3_eV_of_the_valence_band_top_percent": {"As 4p": 78, "Ca 3d": 10, "Si 3p": 6, "the rest": 6}, "shares_within_0.3_eV_of_the_conduction_band_bottom_percent": {"Ca 3d": 54, "As 4p": 16, "Si 3p": 11, "As 4s": 1, "the rest": 18}, "shares_of_the_highest_filled_state_percent": {"As 4p": 80, "Ca 3d": 8, "Si 3p": 6, "the rest": 7}, "shares_of_the_lowest_empty_state_percent": {"Ca 3d": 57, "As 4p": 17, "Si 3p": 9, "As 4s": 1, "the rest": 17}}, "structure": {"cell": {"a": 7.284, "b": 17.683, "c": 7.15, "beta": 111.64}, "sites": [["Ca", "4e", 0.2192, 0.1838, 0.0129], ["Ca", "4e", 0.2548, 0.0602, 0.5114], ["Ca", "4e", 0.2612, 0.5594, 0.5027], ["Si", "4e", 0.2121, 0.6295, 0.0297], ["Si", "4e", 0.3153, 0.7402, 0.9202], ["As", "4e", 0.0081, 0.5616, 0.7521], ["As", "4e", 0.0385, 0.687, 0.2228], ["As", "4e", 0.4966, 0.1972, 0.7716], ["As", "4e", 0.4977, 0.5678, 0.2417]], "relaxed_in": "r²SCAN", "starting_structure": "a measured one from the Crystallography Open Database"}, "ground_state": {"method": "r²SCAN", "program": "our DFT code", "energy_above_hull_meV_per_atom": 0, "magnetic_order": "none"}, "notes_on_the_results": {"notes": ["Part of Si 3p lies far down, among the s bands, which pull its lower mark down to −10.9 eV, and can pull its centre too, which comes out at −4.80 eV, so neither is given as a value.", "The remaining notes are on the crystal's structure and ground state.", "Learned potentials relaxed some other structures of this formula and put them higher, and DFT didn't calculate them, so one may still be lower."]}, "run_times": {"this_property": ["Our DFT code, r²SCAN single point with density of states, 2 runs (36 atoms, 48 k-points, 288-point k-mesh for the density of states): 3.9 to 4.0 min each on 16 vCPUs (AMD EPYC).", "Of these, the runs added for the analysis of the shells (methods run: r²SCAN) used 62 vCPU-minutes.", "Of these, the runs added for the analysis of the band edges (methods run: r²SCAN) used 64 vCPU-minutes.", "A calculation may also rest on runs that weren't added for it."]}}